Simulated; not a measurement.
{"formula": "C15H17FN2O5", "space_group": "P2_1", "property": "Bader charges", "method": {"name": "r²SCAN+rVV10, with Bader's analysis of the density", "program": "our DFT code", "known_error": "In our tests on over 100 crystals, our DFT code's and VASP's mean charges of an element differed by 0.01 e in the median, and by about 0.3 e at most, in perchlorates, where our DFT code's match a calculation with all the electrons."}, "notes": ["Sites are numbered by element in the order of the structure's list, and are given only where an element's atoms differ by 0.05 e or more.", "A Bader charge is not an oxidation state: in a salt it's usually smaller, and in an alloy it also counts how the atoms share the space.", "Our own script averages the atoms' charges, and gives any maximum of the density on a bond between two like atoms of a non-metal or metalloid to those atoms.", "The remaining notes are on the crystal's structure and ground state.", "In a crystal of molecules, the gap in r²SCAN+rVV10 was typically 35 to 45% narrower than by G₀W₀ in our tests."], "structure": {"cell": {"a": 6.111, "b": 8.772, "c": 13.764, "beta": 100.07}, "sites": [["C", "2a", 0.0128, 0, 0.3568], ["C", "2a", 0.0311, 0.5116, 0.1269], ["C", "2a", 0.041, 0.5289, 0.3275], ["C", "2a", 0.0594, 0.5518, 0.4363], ["C", "2a", 0.0865, 0.1315, 0.7361], ["C", "2a", 0.0911, 0.1244, 0.8372], ["C", "2a", 0.1379, 0.5753, 0.7285], ["C", "2a", 0.1553, 0.4056, 0.1874], ["C", "2a", 0.1597, 0.415, 0.2885], ["C", "2a", 0.2753, 0.6298, 0.4912], ["C", "2a", 0.3336, 0.6381, 0.6837], ["C", "2a", 0.3291, 0.544, 0.5891], ["C", "2a", 0.383, 0.8843, 0.1441], ["C", "2a", 0.4611, 0.6225, 0.9223], ["C", "2a", 0.4618, 0.5187, 0.8339], ["H", "2a", 0.0781, 0.1237, 0.5498], ["H", "2a", 0.0525, 0.6612, 0.7654], ["H", "2a", 0.1203, 0.9129, 0.3336], ["H", "2a", 0.1163, 0.0881, 0.399], ["H", "2a", 0.1807, 0.2189, 0.7062], ["H", "2a", 0.1843, 0.2068, 0.8863], ["H", "2a", 0.2481, 0.3179, 0.1571], ["H", "2a", 0.2575, 0.3334, 0.3367], ["H", "2a", 0.2519, 0.752, 0.4973], ["H", "2a", 0.2118, 0.9244, 0.1271], ["H", "2a", 0.3223, 0.7607, 0.669], ["H", "2a", 0.3508, 0.7198, 0.9022], ["H", "2a", 0.4046, 0.5597, 0.9817], ["H", "2a", 0.402, 0.8086, 0.2077], ["H", "2a", 0.3711, 0.1644, 0.0509], ["H", "2a", 0.4857, 0.4836, 0.5922], ["H", "2a", 0.4188, 0.8215, 0.0803], ["O", "2a", 0.0581, 0.4075, 0.4859], ["O", "2a", 0.2443, 0.4647, 0.7965], ["O", "2a", 0.4354, -0.0058, 0.562], ["O", "2a", 0.4702, 0.7131, 0.3715], ["O", "2a", 0.526, 0.6062, 0.7544], ["N", "2a", 0.148, 0.4312, 0.5876], ["N", "2a", 0.4545, 0.6118, 0.4306], ["F", "2a", 0.0299, 0.5045, 0.0287]], "relaxed_in": "r²SCAN+rVV10", "starting_structure": "a measured one from the Crystallography Open Database"}, "values": {"mean_charges_e": {"C": 0.24, "H": 0.06, "O": -0.79, "N": -0.04, "F": -0.69}, "charges_of_unlike_sites_e": {"C1": 0.3, "C2": 0.45, "C3": -0.02, "C4": 0.47, "C5": -0.02, "C6": 0.01, "C7": 0.5, "C8": 0.0, "C9": -0.03, "C10": 0.22, "C11": 0.51, "C12": 0.3, "C13": -0.02, "C14": -0.02, "C15": 0.97, "H1": 0.08, "H2": 0.06, "H3": 0.07, "H4": 0.02, "H5": 0.13, "H6": 0.08, "H7": 0.09, "H8": 0.07, "H9": 0.13, "H10": 0.05, "H11": 0.07, "H12": 0.02, "H13": 0.04, "H14": 0.06, "H15": 0.01, "H16": 0.1, "H17": 0.02, "O1": -0.75, "O2": -1.11, "O3": -0.51, "O4": -0.48, "O5": -1.1, "N1": -0.5, "N2": 0.42}, "mean_basin_volumes_Å3": {"C": 8.8, "H": 6.3, "O": 14.2, "N": 8.2, "F": 16.9}}, "ground_state": {"method": "r²SCAN+rVV10", "program": "our DFT code", "energy_above_hull_meV_per_atom": 368, "magnetic_order": "none"}, "notes_on_the_results": {"notes": ["The basins leave out 5% of the cell, where the density is under 0.001 electrons per bohr³.", "The remaining notes are on the crystal's structure and ground state.", "Its volume ends 7% smaller than in the measured structure from which it began. The calculation leaves out thermal and zero-point expansion."]}, "run_times": {"this_property": ["Our DFT code, r²SCAN+rVV10 single point with Bader charges (80 atoms, 60 k-points): 75 s on 16 vCPUs (Intel Xeon)."]}}